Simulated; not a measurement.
{"formula": "Mn2RuIr6", "space_group": "P-1", "property": "orbital make-up of the electronic states", "method": {"name": "r²SCAN, with Löwdin's projections of the states", "program": "our DFT code", "known_error": "In our tests on 61 crystals, our DFT code and VASP agreed within 0.05 eV on a centre and 1 point on a share nine times in ten, but another choice of orbitals often changes a share by 10 to 60% of itself, and typically moves a centre by 0.1 eV, or by 0.3 for an early metal's d and 0.7 for a metal's p."}, "notes": ["Our DFT code projects the states on free atoms' orbitals, made orthogonal by Löwdin's method, and our own script averages over energy, so counts and shares are approximate.", "A shell's centre is the mean energy of the middle 80% of its filled states, over all its element's atoms, and its marks are the means around their 10% and 90% points. Its count includes its share of the bonds, so a formally empty shell has one too.", "Energies are from the Fermi level, and states are counted down to −12 eV. A shell may have gaps between its marks, so its centre is a mean and needn't be a level. Weight in a distant band can pull a mark far out, and the centre too.", "Densities of states are of both spins, and are converged to about 5%, except beside narrow peaks and in dips. Those at the Fermi level are averaged over about 0.1 eV, so beside a steep edge they take in its tail.", "The rest of the states lies in shells that aren't named, such as most elements' outer s, or in no orbital, as between the atoms. Most metals' empty p shells aren't projected on, so their neighbours' counts and shares take in part of that weight.", "These states are calculated without spin–orbit coupling, which would split Ir 5d.", "The remaining notes are on the crystal's structure and ground state.", "r²SCAN can give a metal moments that are too large, or that the real one lacks, and can choose the wrong order."], "values": {"filled_shells": {"Mn 3d": {"electrons_per_atom": 5.6, "centre_eV": -2.99, "lower_mark_eV": -5.5, "upper_mark_eV": -1.0}, "Ru 4d": {"electrons_per_atom": 7.2, "centre_eV": -3.24, "lower_mark_eV": -6.4, "upper_mark_eV": -0.8}, "Ir 5d": {"electrons_per_atom": 7.9, "centre_eV": -3.86, "lower_mark_eV": -6.5, "upper_mark_eV": -1.0}}, "states_at_the_fermi_level_per_eV_per_atom": 0.93, "mean_states_per_eV_per_atom_in_ranges_from_the_fermi_level": {"−1.5 to 0 eV": 0.87, "−0.3 to 0 eV": 0.88, "0 to 0.3 eV": 1.09, "0 to 1.5 eV": 0.9}, "shares_at_the_fermi_level_percent": {"Ir 5d": 66, "Mn 3d": 14, "Ru 4d": 13, "the rest": 7}, "states_at_the_fermi_level_per_eV_per_atom_of_its_element": {"Mn 3d": 0.6, "Ru 4d": 1.1, "Ir 5d": 0.91}}, "structure": {"cell": {"a": 4.686, "b": 4.685, "c": 6.754, "alpha": 83.44, "beta": 76.39, "gamma": 60.29}, "sites": [["Mn", "2i", 0.4395, 0.6748, 0.6666], ["Ru", "1a", 0, 0, 0], ["Ir", "2i", 0.1132, 0.3366, 0.6671], ["Ir", "2i", 0.2242, 1.0013, 0.335], ["Ir", "2i", 0.3347, 0.3336, 0.9965]], "relaxed_in": "r²SCAN", "starting_structure": "a calculated one from the Alexandria database"}, "ground_state": {"method": "r²SCAN", "program": "our DFT code", "energy_above_hull_meV_per_atom": 84, "magnetic_order": "antiferromagnetic"}, "notes_on_the_results": {"notes": ["Within 1.5 eV of the Fermi level the density of states, per eV and atom and averaged over about 0.1 eV, is highest (1.15) at +0.20 eV. Within 1.5 eV of the Fermi level it is lowest (0.66) at +1.10 eV."]}, "run_times": {"this_property": ["Our DFT code, r²SCAN single point with density of states (18 atoms, 240 k-points, 1,260-point k-mesh for the density of states, spin-polarised): 5.5 min on 16 vCPUs (Intel Xeon)."]}}